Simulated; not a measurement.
{"formula": "Rb2HgMnCl6", "space_group": "Fm-3m", "property": "refractive index and optical absorption", "method": {"name": "r²SCAN+U+rVV10 by independent particles, moved to HSE06's gap, without excitons, local fields, phonons or spin–orbit coupling", "program": "dft", "known_error": "We have no test on magnets, and in our tests on 54 other crystals with direct gaps over 1.2 eV, it missed the refractive index measured below the gap by 3% on average."}, "notes": ["In a magnet one shift for all transitions is crude, and those within an ion's own shell, which colour many such crystals, are missing. Its magnetic order, with its orbitals, has less symmetry than the given structure, and so adds to any difference between polarisations. Domains, or warmth, would average that part out. If p, d or f levels of Hg form a band edge, spin–orbit coupling mixes them, which can brighten a weak or forbidden transition, though not one that parity forbids, and can shrink the spread between polarisations.", "The onsets share the error of HSE06's gap. We have no test on such magnets, and in our tests on 44 magnetic insulators of 3d metals HSE06 missed the measured gap by 0.7 eV on average.", "The remaining notes are on the crystal's structure and ground state.", "In our tests on five chlorides and bromides, the gap in r²SCAN with a U was up to 1.5 eV too narrow.", "r²SCAN+U+rVV10 can choose the wrong magnetic order, or give one to a crystal that really has none."], "caution": "Some of these results are doubtful; see the notes after them.", "values": {"refractive_index_at_long_wavelengths": 1.86, "electronic_permittivity": 3.47, "refractive_index_at_589_nm": 1.94, "abbe_number": null, "onset_of_direct_absorption_at_1_per_μm_eV": 3.02, "onset_above_band_gap_eV": 1.29, "onset_of_direct_absorption_at_10_per_μm_eV": 3.5, "direct_absorption_at_589_nm_per_μm": 0.11, "efficiency_of_an_ideal_solar_cell_0.5_μm_thick_by_direct_absorption_percent": 5.9}, "structure": {"cell": {"a": 10.274}, "sites": [["Rb", "8c", 0.25, 0.25, 0.25], ["Hg", "4a", 0, 0, 0], ["Mn", "4b", 0.5, 0.5, 0.5], ["Cl", "24e", 0.2565, 0, 0]], "relaxed_in": "r²SCAN+U+rVV10 (U = 1.7 eV on Mn)", "starting_structure": "a calculated one from the Alexandria database"}, "ground_state": {"method": "r²SCAN+U+rVV10", "program": "dft", "energy_above_hull_meV_per_atom": 24, "magnetic_order": "antiferromagnetic"}, "notes_on_the_results": {"notes": ["Every transition is moved up by 0.70 eV, which makes the least direct gap 1.74 eV, as in HSE06. That is also its band gap.", "The transition across r²SCAN+U+rVV10's least direct gap is forbidden or nearly so: its Kane energy 2|p|²/m is under 0.01 eV. The first transition at that point whose mean Kane energy is 1 eV or more lies 1.87 eV higher.", "Direct absorption that is under 1 per μm, but can still matter in a thick piece, begins at the least direct gap of 1.74 eV.", "Some polarisation reaches 1 per μm at 2.89 eV, and at 3.33 eV all of them do, a spread of 0.44 eV.", "Up to 9 eV, the mean ε₂, smoothed by 0.1 eV, has peaks of 3.0 at 4.0 eV, 3.4 at 6.8 eV and 2.2 at 8.1 eV.", "Light of 589 nm lies above the direct gap, so the index there is the real part of a complex one, which we haven't tested and which can change fast with the wavelength. The mean index rises by 0.0669 from 656 to 486 nm, for an Abbe number of 14.1, which doesn't count, since the crystal absorbs at or near those wavelengths.", "Sunlight (AM1.5G) offers 21.5 mA/cm² above the band gap of 1.74 eV, of which a film 500 nm thick on a mirror, with no reflection at its front, absorbs 4.6. With only the radiative loss of a perfect absorber with that gap, a film's efficiency would be 5.9%.", "The order of its spins splits polarisations that the given structure makes alike, so the spread of the onsets is unsure, and the birefringence may owe something to that order."]}, "run_times": {"this_property": ["HSE06 single point with band energies (20 atoms, 18 k-points, bands at 1 k-point, spin-polarised): 41 s on 16 vCPUs (Intel Xeon).", "r²SCAN+U+rVV10 single point with independent-particle optics (20 atoms, 72 k-points, 202 bands, k·p interpolation between the k-points, spin-polarised): 2.2 min on 16 vCPUs (Intel Xeon).", "r²SCAN+U+rVV10 single point with independent-particle optics (20 atoms, 72 k-points, 1 k-point for the optics, 41 empty bands, spin-polarised): 43 s on 16 vCPUs (Intel Xeon).", "Together these used 57 vCPU-minutes."]}}